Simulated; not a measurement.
{"formula": "PtSiS", "space_group": "Pca2_1", "property": "refractive index and optical absorption", "method": {"name": "r²SCAN by independent particles, moved to HSE06's gap, without excitons, local fields, phonons or spin–orbit coupling", "program": "dft", "known_error": "In our tests on 54 crystals with direct gaps over 1.2 eV, it missed the refractive index measured below the gap by 3% on average, while Abbe numbers were about a quarter too high, and absorption near the edge was often only half the measured."}, "notes": ["If p, d or f levels of Pt form a band edge, spin–orbit coupling mixes them, which can brighten a weak or forbidden transition, though not one that parity forbids.", "The onsets share the error of HSE06's gap. In our tests on nine compounds of Pd, Pt or Ir without moments, none an oxide, fluoride or chloride, HSE06 missed the measured gap by 0.3 eV on average, either way.", "Coordinates of k are in the reciprocal axes of the conventional cell.", "The remaining notes are on the crystal's structure and ground state.", "The gap in r²SCAN is typically 20 to 30% too narrow, by our tests."], "caution": "Some of these results are doubtful; see the notes after them.", "structure": {"cell": {"a": 5.799, "b": 5.886, "c": 5.746}, "sites": [["Pt", "4a", 0.0119, 0.2383, 0], ["Si", "4a", 0.1074, 0.1322, 0.3893], ["S", "4a", 0.1112, 0.6408, 0.1032]], "relaxed_in": "r²SCAN", "starting_structure": "a calculated one from the Alexandria database"}, "values": {"refractive_index_at_long_wavelengths": 3.59, "electronic_permittivity": 12.9, "refractive_index_at_589_nm": 4.23, "refractive_index_at_589_nm_by_polarisation": {"along a": 4.23, "along b": 4.26, "along c": 4.21}, "birefringence_at_long_wavelengths": 0.031, "birefringence_at_589_nm": 0.051, "abbe_number": null, "onset_of_direct_absorption_at_1_per_μm_eV": 2.29, "onset_above_band_gap_eV": 0.5, "onset_of_direct_absorption_at_10_per_μm_eV": 2.49, "direct_absorption_at_589_nm_per_μm": 0, "efficiency_of_an_ideal_solar_cell_0.5_μm_thick_by_direct_absorption_percent": 12.1}, "ground_state": {"method": "r²SCAN", "program": "dft", "energy_above_hull_meV_per_atom": 0, "magnetic_order": "none"}, "notes_on_the_results": {"notes": ["Every transition is moved up by 0.38 eV, which makes the least direct gap 2.29 eV, as in HSE06. The band gap in HSE06 is 1.79 eV, and without phonons nothing is absorbed between the two.", "The transition across r²SCAN's least direct gap, at a point near k = (0.33, 0.47, 0.33), is weak: its Kane energy 2|p|²/m is 0.85 eV, as a mean over polarisations (0.43 along a, 0.69 along b and 1.4 along c). The first transition at that point whose mean Kane energy is 1 eV or more lies 0.30 eV higher.", "Up to 9 eV, the mean ε₂, smoothed, has a peak of 22 at 3.6 eV.", "The mean index rises by 0.7430 from 656 to 486 nm, for an Abbe number of 4.4, which doesn't count, since the crystal absorbs at or near those wavelengths.", "Sunlight (AM1.5G) offers 19.8 mA/cm² above the band gap of 1.79 eV, of which a film 500 nm thick on a mirror, with no reflection at its front, absorbs 9.0 by direct transitions. With only the radiative loss of a perfect absorber with that gap, a film's efficiency would be 12.1%. With so indirect a gap a real film also absorbs with a phonon's help, as silicon does, and could be far more efficient.", "Spin–orbit coupling, which is left out, narrows the least direct gap by 0.06 eV, and may move the onsets by as much."]}, "run_times": {"this_property": ["HSE06 single point with band energies (12 atoms, 5×5×5 k-mesh, bands at 10 k-points): 53 s on 16 vCPUs (AMD EPYC).", "r²SCAN single point with independent-particle optics, 2 runs (12 atoms, 96 k-points): 22 s (1 k-point for the optics, 39 empty bands) and 4.6 min (61 empty bands) on 4 vCPUs (AMD EPYC).", "Together these used 34 vCPU-minutes."]}}